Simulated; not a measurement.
{"formula": "SmFeO3", "space_group": "Pnma", "property": "an insulator's band gap by Slater's half-occupation idea, a semilocal stand-in for GW", "method": {"name": "the DFT-1/2 method, starting from the crystal as relaxed in r²SCAN+U (U = 2.5 eV on Fe)", "program": "VASP 6.6.1; Quantum ESPRESSO 7.5 for the free atoms' tabulated potentials", "run_in": "PBEsol-1/2", "in_general": "Ferreira, Marques and Teles's method (2008) adds to PBEsol the change in an atom's potential on losing half an electron, cut off to give the widest gap. It is self-consistent, without spin–orbit coupling. Against Tran and Blaha's measured gaps (2017), ours average 0.3 eV too wide for 32 semiconductors (at worst 1.0), and too narrow for five wide-gap oxides (0.5), seven wide-gap halides (1.0), and copper(I) oxide and halides (0.9). Quantum ESPRESSO's atomic code gives that change in the potential, and VASP the levels. Our own scripts trim the change, add it to the PAW data, choose the shells and radii, and find the band edges.", "caveats": ["The method is poor for magnets. In our tests the gaps of Fe₂O₃, MnO and NiO lay 0.6, 1.6 and 3.3 eV under the measured ones, Cr₂O₃'s wasn't widened, and CoO's and EuO's stayed closed. Both spins have the same correction here, but Doumont, Tran and Blaha (2019) did little better on the first five with one that depends on the spin. It can also err the other way: ferromagnetic GdN got a least direct gap of 1.9 eV, for a measured optical gap of 0.9 (Trodahl et al., 2007).", "Its base functional and its rule for d shells were kept here partly because the alternatives overshot measured gaps further, and this crystal may have been among those compared.", "Our PAW files hold the 4f electrons of Sm in the core, as those of a trivalent ion, so its 4f moments and levels are left out unless a method treats that shell by name."]}, "notes": ["The method is poor for magnets. In our tests the gaps of Fe₂O₃, MnO and NiO lay 0.6, 1.6 and 3.3 eV under the measured ones, Cr₂O₃'s wasn't widened, and CoO's and EuO's stayed closed. Both spins have the same correction here, but Doumont, Tran and Blaha (2019) did little better on the first five with one that depends on the spin. It can also err the other way: ferromagnetic GdN got a least direct gap of 1.9 eV, for a measured optical gap of 0.9 (Trodahl et al., 2007)."], "caution": "Some of these results are doubtful; see the notes after them.", "values": {"band_gap_in_PBEsol-1/2_in_eV": 1.68, "excess_of_the_least_direct_gap_over_the_band_gap_in_PBEsol-1/2_in_eV": 0}, "structure": {"cell": {"a": 5.626, "b": 7.716, "c": 5.384}, "sites": [["Sm", "4c", 0.061, 0.25, 0.5157], ["Fe", "4a", 0, 0, 0], ["O", "4c", 0.4697, 0.25, 0.4024], ["O", "8d", 0.2012, 0.5512, 0.3]], "relaxed_in": "r²SCAN+U (U = 2.5 eV on Fe)", "starting_structure": "a measured one from the Crystallography Open Database"}, "notes_on_the_results": {"notes": ["Band gap in PBEsol-1/2, by VASP, on the structure and in the magnetic order that r²SCAN+U gave: 1.68 eV, direct, at the zone-boundary point k = (0, 0.5, 0.5). Here k is in the reciprocal axes of the conventional cell.", "In plain PBEsol, the valence top's projection on the atoms' orbitals is 49% Fe d and 46% O p. Half an electron was taken from O 2p.", "The radii were scanned on a coarser k-mesh, where plain PBEsol gives a gap of 0.54 eV. With O 2p's potential cut off at 1.31, 1.54 and 1.80 Å, the gap is 1.59, 1.68 and 1.50 eV, against 0.54 without it, so 1.50 Å was taken, at the peak of a curve through those. With Fe 3d's potential cut off at 0.48, 0.56 and 0.66 Å, the gap is 1.66, 1.62 and 1.54 eV, against 1.68 without it, so it was left out.", "With the correction, the projection is 58% Fe d and 38% O p at the valence top, and 92% Fe d at the conduction bottom. Both edges have much Fe d in them. The correction lowers all of a shell's orbitals alike, so the method is unreliable for such a gap.", "Band gap in r²SCAN+U itself, by our DFT code in the ground state: 2.67 eV, direct, at the zone-boundary point k = (0, 0.5, 0.5).", "Moments within atomic spheres in PBEsol-1/2: Fe 3.89 μB (r²SCAN+U has 3.93)."], "on_the_method": {"caveats": ["With the correction, the projection is 58% Fe d and 38% O p at the valence top, and 92% Fe d at the conduction bottom. Both edges have much Fe d in them. The correction lowers all of a shell's orbitals alike, so the method is unreliable for such a gap."]}}, "run_times": {"this_calculation": ["VASP, PBEsol-1/2 ground state and band-edge search, with the coarser runs that choose the correction (20 atoms, 36 k-points, spin-polarised): 46 min on 16 vCPUs (AMD EPYC)."]}}